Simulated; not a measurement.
{"property": "XPS core-level shifts at a defect", "host": "rhombohedral LaAlO₃", "formula": "LaAlO3", "space_group": "R-3c", "defect": "Sr on a site of La next to a vacancy of O", "symbol": "Sr_La–v_O(+1)", "charge": 1, "series": ["Core-level shifts of Sr in rhombohedral LaAlO₃", "Core-level shifts of the host's atoms around a guest on a site of La next to a vacancy of O in rhombohedral LaAlO₃"], "method": "Every value is calculated by DFT, and not measured, in the plane-wave PAW program VASP 6.6.1. The cell has 160 sites, on a lattice from r²SCAN in our DFT code, with one mean-value k-point, a cutoff of 410 eV and the PAW files Al_GW, La, O and Sr_sv. The start is the lowest state of this charge in an earlier search of many sites, shapes and spins, in r²SCAN and HSE06. Its relaxation is in the meta-GGA r²SCAN, as a closed shell. That state's bonds, charges and core levels are used to choose at most three atoms, within 5.5 Å of the defect. On that structure, r²SCAN, the screened hybrid HSE06 and the GGA PBEsol give each one's binding energy as the difference of two total energies (ΔSCF), without and with a whole core hole. Its electron leaves the cell, the valence electrons relax, and the atoms and the other core electrons are held. The hole has no spin, and there is no spin–orbit coupling. Such an energy holds a constant of the PAW file, so only its shift is given, from a reference in the same supercell. Our own code aligns each cell with the perfect one by its far atoms' core levels, and takes out the potential of a charged defect's images, as Kumagai and Oba's point charges (Phys. Rev. B 89, 195205) in the crystal's calculated static permittivity. Bader charges are from critic2, with the smooth valence density summed in the whole density's basins, so they can differ from all-electron ones. The warm-ups start from neutral atoms' density, which in a charged cell draws a harmless warning from VASP's mixer (BRMIX).", "definitions": "A positive shift is to a higher binding energy. It's that between two peaks of one sample, with one Fermi level, in the limit of few defects. A defect that moves the Fermi level also moves all the peaks together, which isn't counted. A charged defect's own potential is counted, with no screening by free carriers or by a nearby defect of the other sign. The initial-state part is from the Kohn–Sham core level in the ground state, and the screening part is the rest, which is negative where the electrons screen the hole better than at the reference. The final state is the one that an SCF with a closed shell reached, and there are no satellites, widths or intensities. Few atoms lie beside a dilute defect, so a shift doesn't show that its peak could be seen. A small v is a vacancy.", "lab_check": "This method missed its lab check, whose mark was a mean miss of 25%. On 36 shifts of a host's atom with one or two known bonds changed, r²SCAN's mean miss was 0.63 eV, or 56% of the measured shifts' mean size (59% in HSE06 and 52% in PBEsol). Of the 34 that were measured at 0.3 eV or more, it gave 33 the right sign and 1 almost no shift, but it gave the smaller shift of Si–H in silicon the wrong sign. All are lines of O, C, Si, Ge or As, so no metal's line was checked, and none was measured at a lone defect in a bulk crystal. They are of the same bond at a surface, at an interface or in a film, where its strain, screening and charge differ. Our shift was too large in 13 of the 14 where our defect was charged (mostly O–H), and too small in 15 of the 22 where it was neutral. On 6 shifts between two forms of a guest, mostly in heavily doped or implanted samples, r²SCAN's mean miss was 2.55 eV (89%), with every sign right. Most of that miss is from two shifts in SiO₂ between forms of opposite charge, which it made about 2.5 times too large.", "known_error": "In our tests in r²SCAN, a cell about twice as large moved 35 shifts at 16 charged defects by a mean 0.02 eV (1.5% of their mean size) and at most 0.08, and 12 shifts at 6 neutral ones by a mean 0.04 eV (6%) and at most 0.15, at a deep defect in silicon. A cutoff of 600 eV with harder PAW files for the light elements moved 20 shifts by a mean 0.01 eV (0.7%). Like atoms' core levels in the perfect cells differ by up to 0.04 eV, and mostly by under 0.01, so a shift of under 0.1 eV means little. Searching 61 defects again, with three times the random moves, found a lower state at 7 of their 183 stable charges (4%).", "notes": ["A list of an atom's neighbours stops at twelve or fourteen, and may skip mere contacts, so more atoms can lie within its range of lengths.", "In our tests on a few gas molecules, the frozen core of this PAW file for Al put two Al 2p shifts a mean 0.15 eV (12%) off all-electron ΔSCF's in PySCF."], "lines": [{"line": "Sr 3d", "atom": "Sr1", "which": "the defect's own Sr", "neighbours_in_r²SCAN": "11 O at 2.58 to 2.79 Å and 3 Al at 3.20 to 3.26 Å", "Bader_charge_in_r²SCAN_e": 1.6, "against": "the line of Sr_La(-1) in the same crystal", "shift_eV": {"r²SCAN": 0.39, "HSE06": 0.41, "PBEsol": 0.37}, "agreement_between_methods": "The three methods agree on the sign. They span 0.04 eV, or 10% of their mean size.", "parts_in_r²SCAN_eV": {"initial_state": 0.38, "screening": 0.01}, "alignment_and_images_included_in_r²SCAN_eV": 0.2, "reference_sites_in_r²SCAN": [{"neighbours": "12 O at 2.58 to 2.87 Å and 2 Al at 3.27 Å", "Bader_charge_e": 1.61}]}, {"line": "O 1s", "atom": "O12", "which": "the O whose bonds the defect changes most, or one of several such, which is on or near a site of its own, 2.6 Å from the nearest part of the defect", "neighbours_in_r²SCAN": "2 Al at 1.86 to 1.95 Å, 3 La at 2.65 to 2.70 Å and 1 Sr at 2.78 Å", "Bader_charge_in_r²SCAN_e": -1.58, "against": "the line of O in the perfect crystal", "shift_eV": {"r²SCAN": 0.28, "HSE06": 0.28, "PBEsol": 0.26}, "agreement_between_methods": "The three methods agree on the sign. They span 0.02 eV, or 7% of their mean size.", "parts_in_r²SCAN_eV": {"initial_state": 0.33, "screening": -0.05}, "alignment_and_images_included_in_r²SCAN_eV": -0.03, "reference_sites_in_r²SCAN": [{"neighbours": "2 Al at 1.90 Å and 4 La at 2.52 to 2.85 Å", "Bader_charge_e": -1.55}]}, {"line": "Al 2p", "atom": "Al2", "which": "the Al whose bonds the defect changes most, or one of several such, which is on or near a site of its own, 2.1 Å from the nearest part of the defect", "neighbours_in_r²SCAN": "5 O at 1.77 to 1.87 Å", "Bader_charge_in_r²SCAN_e": 2.48, "against": "the line of Al in the perfect crystal", "shift_eV": {"r²SCAN": 0.18, "HSE06": 0.22, "PBEsol": 0.19}, "agreement_between_methods": "The three methods agree on the sign. They span 0.04 eV, or 20% of their mean size.", "parts_in_r²SCAN_eV": {"initial_state": 0.19, "screening": -0.01}, "alignment_and_images_included_in_r²SCAN_eV": -0.03, "reference_sites_in_r²SCAN": [{"neighbours": "6 O at 1.90 Å", "Bader_charge_e": 2.52}]}], "structure_in_r²SCAN": {"shape": "One Sr lies on a 12-fold site of La, with 11 O at 2.58 to 2.79 Å and 1 Al at 3.20 Å. A 6-fold site of O is empty, 2.60 Å from the Sr.", "largest_force_eV_per_Å": 0.02, "triplet_above_the_closed_shell_at_this_structure_and_k_point_eV": 3.69, "nearest_and_most_shifted_atoms": {"columns": "atom, x, y and z (Å from the defect's middle), Bader charge (e), and initial-state shift (eV; Al 2p, O 1s and Sr 3d) from its own site in the perfect crystal, or for one of the defect's own atoms from its reference", "rows": ["Sr1 0.651 -1.128 0.000 +1.60 +0.38", "Al2 0.734 2.139 -1.201 +2.48 +0.19", "Al3 -2.220 0.434 1.201 +2.48 +0.19", "O4 -1.853 2.070 2.017 -1.56 +0.36", "O5 -0.867 2.640 -2.016 -1.56 +0.36", "O6 0.410 3.436 0.097 -1.56 +0.35", "O7 -3.181 1.363 -0.097 -1.56 +0.35", "O8 3.232 -1.091 0.049 -1.57 -0.06", "O9 -0.672 -3.345 -0.049 -1.57 -0.06", "O10 0.651 0.543 -2.152 -1.58 +0.31", "O11 -0.797 -0.293 2.153 -1.58 +0.31", "O12 1.932 1.341 -0.022 -1.58 +0.33", "O13 -2.127 -1.002 0.022 -1.58 +0.33", "O14 1.885 -1.926 -2.170 -1.57 -0.03", "O15 0.724 -2.596 2.170 -1.57 -0.03", "O16 1.906 -0.127 2.238 -1.56 -0.02", "O17 1.878 3.032 -2.214 -1.57 +0.41", "O18 -3.566 -0.110 2.213 -1.57 +0.41"]}, "references": {"Sr_La(-1)": "One Sr lies on a 12-fold site of La, with 12 O at 2.58 to 2.87 Å."}, "primitive_cell_Å": ["-2.6844 1.5498 4.3704", "-2.6844 -1.5498 -4.3704", "0.0000 -3.0997 4.3704"], "supercell_matrix": [[-1, 1, -1], [-1, 1, 3], [3, 1, -1]], "nearest_image_Å": 13.1}, "run_times": ["r²SCAN relaxation in VASP, with core levels and a triplet's single point, 2 runs (159 to 160 atoms): 1,478 to 2,445 s each on 16 vCPUs (AMD EPYC, Intel Xeon).", "r²SCAN relaxation of the perfect cell in VASP, with core levels (160 atoms): 335 s on 16 vCPUs (Intel Xeon).", "r²SCAN single point in VASP, and its Bader charges in critic2, 3 runs (159 to 160 atoms): 307 to 449 s each on 16 vCPUs (AMD EPYC, Intel Xeon).", "r²SCAN single points without a core hole and with each, in VASP, from a semilocal warm-up, 4 runs (159 to 160 atoms): 584 to 1,722 s each on 16 vCPUs (AMD EPYC, Intel Xeon).", "HSE06 single point without a core hole, in VASP, from a semilocal warm-up, 3 runs (159 to 160 atoms): 1,914 to 2,248 s each on 16 vCPUs (AMD EPYC, Intel Xeon).", "HSE06 single point with a core hole, in VASP, from a semilocal warm-up, 6 runs (159 to 160 atoms): 1,308 to 3,035 s each on 16 vCPUs (AMD EPYC, Intel Xeon).", "PBEsol single points without a core hole and with each, in VASP, from a semilocal warm-up, 4 runs (159 to 160 atoms): 439 to 937 s each on 16 vCPUs (AMD EPYC, Intel Xeon).", "PBEsol single point without a core hole, in VASP, from a semilocal warm-up (160 atoms): 353 s on 16 vCPUs (AMD EPYC)."]}